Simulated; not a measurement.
{"formula": "Sn2VCl6", "space_group": "P2_1/c", "property": "altermagnetism and spin splitting", "method": {"name": "r²SCAN+U+rVV10 (U = 1 eV on V)", "program": "dft", "known_error": "Its classing of a given order agreed with a second analysis for all 137 antiferromagnets in our tests, and r²SCAN overstated the largest splitting by 40% in the one metal that we set against photoemission (Yang et al., arXiv:2405.12575)."}, "notes": ["These values belong to the calculated collinear order, which may well not be the real one, and another order would have others.", "The remaining notes are on the crystal's structure and ground state.", "In our tests on five chlorides and bromides, the gap in r²SCAN with a U was up to 1.5 eV too narrow.", "r²SCAN+U+rVV10 can choose the wrong magnetic order, or give one to a crystal that really has none."], "caution": "Some of these results are doubtful; see the notes after them.", "structure": {"cell": {"a": 6.566, "b": 7.733, "c": 11.263, "beta": 124.68}, "sites": [["Sn", "4e", 0.3217, 0.1486, 0.789], ["V", "2a", 0, 0, 0], ["Cl", "4e", 0.171, 0.0308, 0.2597], ["Cl", "4e", 0.2335, 0.7237, 0.0577], ["Cl", "4e", 0.3556, 0.1673, 0.0368]], "relaxed_in": "r²SCAN+U+rVV10 (U = 1 eV on V)", "starting_structure": "a calculated one from the Alexandria database"}, "values": {"is_altermagnet": true, "largest_spin_moment_within_a_sphere_μB": 2.46, "wave_type": "d", "mean_splitting_in_the_top_1_eV_of_filled_states_eV": 0.003, "mean_splitting_in_the_bottom_1_eV_of_empty_states_eV": 0.018, "largest_splitting_in_those_filled_states_eV": 0.022, "is_clearly_below_other_sorts_of_order": false, "best_other_order_less_best_altermagnet_meV_per_magnetic_atom": 0.1}, "ground_state": {"method": "r²SCAN+U+rVV10", "program": "dft", "energy_above_hull_meV_per_atom": 1, "magnetic_order": "antiferromagnetic", "kind_of_order_is_decided_in_this_method": false}, "notes_on_the_results": {"notes": ["In the calculated order, spins are parallel out to 6.57 Å, and opposed in all of the V–V pairs at 6.83 Å and in all at 6.91 Å. The real crystal's pattern can be another.", "It is an altermagnet, of d-wave type. No translation or inversion takes one spin's atoms to the other's, but a twofold screw rotation does. So the two spins' bands are split, with a sign that changes across two surfaces through Γ. Of the orders that were searched, the best that isn't an altermagnet lies within 0.5 meV per V of it, which is too close to rank. That compares the best order of each sort on the structure and k-points of the search's rougher runs, and so leaves out what each gains by relaxing. An order that alternates from cell to cell is no altermagnet. For each of the 7 distinct ways to double the cell, the one that is most like this order was also run, with no atom moved from this order's own relaxed structure. The lowest of those, which alternates across the (010) planes, lies within 0.5 meV per V of it, which is too close to rank. The energy that is given for the best other order counts the lowest of the doubled cells too.", "The splittings leave out spin–orbit coupling, and are between each band and the same band of the other spin at its k-point. A mean splitting is over a mesh of 251 k-points that is skewed to keep off the planes where symmetry allows no splitting. The largest splitting found in the top 1 eV of the filled states is 0.022 eV, between −0.13 and −0.11 eV from the valence top, at a point near k = (0.22, 0.24, −0.68). Bands are paired in order of energy, which understates a splitting where they cross. Here k is in the reciprocal axes of the conventional cell.", "The remaining notes are on the crystal's structure and ground state.", "The magnetic order is undecided, since the lowest states are too close to rank with confidence.", "The gap depends on the order: in r²SCAN+U+rVV10 and on the same k-points, another state, with a net moment of 3.0 μB per formula unit, has a gap that is 0.07 eV narrower."]}, "run_times": {"this_property": ["r²SCAN+U+rVV10 single point with band energies (18 atoms, 80 k-points, bands at 125 k-points, spin-polarised): 88 s on 16 vCPUs (AMD EPYC).", "r²SCAN+U+rVV10 single point, 8 runs (spin-polarised): from 12 s to 54 s (both of those: 36 atoms, 32 k-points) on 16 vCPUs, summing to 4.3 min.", "Together these used 93 vCPU-minutes."]}}